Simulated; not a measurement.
{"formula": "CaY3Au2", "space_group": "Pmc2_1", "property": "orbital make-up of the electronic states", "method": {"name": "r²SCAN, with Löwdin's projections of the states", "program": "our DFT code", "known_error": "In our tests on 61 crystals, our DFT code and VASP agreed within 0.05 eV on a centre and 1 point on a share nine times in ten, but another choice of orbitals often changes a share by 10 to 60% of itself, and typically moves a centre by 0.1 eV, or by 0.3 for an early metal's d and 0.7 for a metal's p."}, "notes": ["Our DFT code projects the states on free atoms' orbitals, made orthogonal by Löwdin's method, and our own script averages over energy, so counts and shares are approximate.", "A shell's centre is the mean energy of the middle 80% of its filled states, over all its element's atoms, and its marks are the means around their 10% and 90% points. Its count includes its share of the bonds, so a formally empty shell has one too.", "Energies are from the Fermi level, and states are counted down to −12 eV, or −17 for Y 4d. A shell may have gaps between its marks, so its centre is a mean and needn't be a level. Weight in a distant band can pull a mark far out, and the centre too.", "Densities of states are of both spins, and are converged to about 5%, except beside narrow peaks and in dips. Those at the Fermi level are averaged over about 0.1 eV, so beside a steep edge they take in its tail.", "The rest of the states lies in shells that aren't named, such as most elements' outer s, or in no orbital, as between the atoms. Most metals' empty p shells aren't projected on, so their neighbours' counts and shares take in part of that weight.", "The empty d shell of Ca is projected on for the shares, and not for the counts.", "The d shells of Ca and Y are wide enough to take in part of the neighbours' states, so their weight in the filled states and at the Fermi level can be too high.", "These states are calculated without spin–orbit coupling, which would split Au 5d."], "structure": {"cell": {"a": 4.936, "b": 8.917, "c": 7.334}, "sites": [["Ca", "2a", 0, 0.077, 0], ["Y", "2a", 0, 0.3306, 0.3709], ["Y", "2b", 0.5, 0.1717, 0.6645], ["Y", "2b", 0.5, 0.4247, 0.0333], ["Au", "2a", 0, 0.3549, 0.7654], ["Au", "2b", 0.5, 0.1548, 0.2711]], "relaxed_in": "r²SCAN", "starting_structure": "a calculated one from the Alexandria database"}, "values": {"filled_shells": {"Y 4d": {"electrons_per_atom": 2.2, "centre_eV": -1.63, "lower_mark_eV": -5.0, "upper_mark_eV": -0.2}, "Au 5d": {"electrons_per_atom": 9.6, "centre_eV": -5.01, "lower_mark_eV": -5.2, "upper_mark_eV": -4.8}}, "states_at_the_fermi_level_per_eV_per_atom": 0.85, "mean_states_per_eV_per_atom_in_ranges_from_the_fermi_level": {"−1.5 to 0 eV": 0.68, "−0.3 to 0 eV": 0.89, "0 to 0.3 eV": 0.72, "0 to 1.5 eV": 0.85}, "shares_at_the_fermi_level_percent": {"Y 4d": 60, "Ca 3d": 13, "Au 5d": 2, "the rest": 25}, "states_at_the_fermi_level_per_eV_per_atom_of_its_element": {"Ca 3d": 0.67, "Y 4d": 1.02, "Au 5d": 0.058}}, "ground_state": {"method": "r²SCAN", "program": "our DFT code", "energy_above_hull_meV_per_atom": 14, "magnetic_order": "none"}, "notes_on_the_results": {"notes": ["Within 1.5 eV of the Fermi level the density of states, per eV and atom and averaged over about 0.1 eV, is highest (1.68) at +1.15 eV. It stays above half of that from +0.93 to +1.38 eV. Within 1.5 eV of the Fermi level it is lowest (0.26) at +0.75 eV."]}, "run_times": {"this_property": ["Our DFT code, r²SCAN single point with density of states, 2 runs (12 atoms, 140 k-points, 936-point k-mesh for the density of states): 67 to 73 s each on 16 vCPUs (AMD EPYC).", "Of these, the runs added for the analysis of the shells (methods run: r²SCAN) used 19 vCPU-minutes.", "Of these, the runs added for the analysis of the Fermi level (methods run: r²SCAN) used 18 vCPU-minutes.", "A calculation may also rest on runs that weren't added for it."]}}